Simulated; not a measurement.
{"formula": "W0.762Mo0.238Si2", "space_group": "I4/mmm", "property": "random alloy", "of": {"alloy": "W1-xMoxSi2", "x": 0.238}, "method": {"name": "r²SCAN on a special quasirandom cell of 63 atoms, at 0 K and without the entropy of mixing", "program": "The DFT code, and icet 4.0 for the arrangement", "known_error": "We have no test on such alloys, and in our tests on six alloys of two metals, the mixing energy missed the measured or fitted one by 17 meV per atom on average, and by 48 in Cu–Au."}, "notes": ["Neither end member was found to have moments, and the cell was calculated without spin.", "The distances are means over each shared site's 10 nearest atoms.", "The formation energy is relative to bcc Mo, bcc W and diamond Si.", "Our list of phases has no other structure of this formula, so none was compared."], "structure": {"cell": {"a": 3.209, "c": 7.808}, "sites": [[{"W": 0.762, "Mo": 0.238}, "2a", 0, 0, 0], ["Si", "4e", 0, 0, 0.335]], "relaxed_in": "r²SCAN", "starting_structure": "one between the relaxed WSi2 and MoSi2, both begun in the structure of WSi2, which is a measured one from the Crystallography Open Database"}, "values": {"mixing_energy_meV_per_atom": -0.7, "interaction_parameter_eV_per_shared_site": -0.012, "formation_energy_eV_per_atom": -0.35, "density_g_per_cm3": 9.05, "volume_Å3_per_atom": 13.4, "volume_above_vegards_law_percent": 0.0, "mean_nearest_neighbour_distances_Å": {"W–Si": 2.61, "Mo–Si": 2.61}}, "ground_state": {"method": "r²SCAN", "program": "dft", "energy_above_hull_meV_per_atom": 0}, "notes_on_the_results": {"notes": ["The mixing energy takes the end members on the cell's own k-points, and would be −0.7 meV per atom with them on their usual meshes. In our tests on small cells of metals, the k-points left errors of up to 4 meV per atom in the mixing energy.", "The structure is the supercell's average, in WSi2's symmetry, and the atoms lie up to 0.01 Å from its sites. A learned potential took the relaxation's first steps, and DFT finished it."]}, "run_times": {"this_property": ["r²SCAN single point, 10 runs (3 atoms): from 1 s (864 k-points, light settings) to 31 s (2,520 k-points) on 4 vCPUs, summing to 92 s.", "r²SCAN single point (63 atoms, 120 k-points): 4.9 min on 16 vCPUs (AMD EPYC).", "r²SCAN relaxation, 2 runs (3 atoms, 972 k-points, 6 steps): 21 to 37 s each on 4 vCPUs (Intel Xeon).", "r²SCAN relaxation, 3 runs: from 14 s (3 atoms, 5,400 k-points, 5 steps) to 9.0 min (63 atoms, 48 k-points, 5 steps) on 16 vCPUs, summing to 9.5 min.", "r²SCAN single point with band energies, 2 runs (3 atoms, 1,125 k-points, bands at 399 k-points): 4 s each on 4 vCPUs.", "r²SCAN single point with density of states (3 atoms, 4,000 k-points): 6 s on 4 vCPUs (Intel Xeon).", "r²SCAN+SOC single point with density of states (3 atoms, 4,000 k-points): 12 s on 16 vCPUs (Intel Xeon).", "The learned potential PET-MAD, first guess at the structure, which DFT may not use (3 atoms): 13 s on 4 vCPUs (Intel Xeon).", "The learned potential PET-MAD, relaxations of the shaken end members, with the choice of their supercell (63 atoms): 31 s on 4 vCPUs (Intel Xeon).", "icet and the learned potential PET-MAD, search for a special quasirandom structure, and its relaxation to start DFT from (63 atoms): 28 s on 4 vCPUs (Intel Xeon).", "Together these used 4.1 vCPU-hours.", "Of these, the runs added for a random alloy's supercell used 4.1 vCPU-hours.", "Its runs, timed or not, include those on its pure end members."]}}